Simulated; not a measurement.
{"formula": "Na2CoSi4O10", "space_group": "P-1", "property": "dielectric response", "method": {"name": "r²SCAN+U (U = 2.3 eV on Co) finite displacements for the vibrations and the Born charges, by forces and Berry phases, and HSE06 perturbation theory for the electronic permittivity, at 0 K, in its magnetic order", "program": "dft", "known_error": "In our tests of this method on magnetic insulators in which HSE06 gave a value, most of them with a U, the electronic permittivity was typically 5% from the measured one (12 crystals, whose mean errors reached 10%), and the static one typically 7% (15, many measured at room temperature, whose mean errors reached 21%)."}, "notes": ["Perturbation theory here doesn't take r²SCAN with spin, so the electronic permittivity is HSE06's, on the same structure.", "The indices and the reflectance, at normal incidence, hold well below the gap and above the vibrations, and the polarisability is by Clausius and Mossotti's relation. A single permittivity is a mean over directions, and the single index and the reflectance follow from the mean electronic permittivity. The principal indices are listed lowest first, and the birefringence is their spread.", "Tensors have x along a and y in the plane of a and b, and a Born tensor is that of the atom at its site's listed position, with a row for each direction of the field. An element's sites are numbered in the structure's order.", "The listed frequencies are harmonic, at Γ and transverse, with each degenerate set given once. Stability away from Γ wasn't calculated.", "The remaining notes are on the crystal's structure and ground state.", "In our tests on oxides, the gap in r²SCAN with a U missed measured ones by 0.5 eV on average, and was about as often too wide as too narrow.", "r²SCAN+U can choose the wrong magnetic order, or give one to a crystal that really has none."], "caution": "The crystal's structure or ground state is in some doubt; see the notes after the results.", "values": {"static_permittivity": 5.94, "electronic_permittivity": 2.44, "ionic_permittivity": 3.51, "refractive_index": 1.56, "principal_refractive_indices": [1.541, 1.567, 1.574], "birefringence": 0.033, "reflectance_below_the_gap": 0.048, "electronic_polarisability_Å3_per_formula_unit": 16.8, "static_permittivity_tensor": [[5.93, -0.23, -0.06], [-0.23, 5.76, 0.24], [-0.06, 0.24, 6.14]], "electronic_permittivity_tensor": [[2.45, -0.02, 0], [-0.02, 2.38, -0.01], [0, -0.01, 2.48]], "born_charges_e": [{"site": "Na1", "mean": 1.14, "tensor": [[1.1, 0.03, 0.02], [0, 1.14, -0.05], [0.02, 0, 1.2]]}, {"site": "Na2", "mean": 1.08, "tensor": [[1.18, 0, 0], [0.04, 1.03, 0.05], [0, 0.02, 1.04]]}, {"site": "Co", "mean": 2.09, "tensor": [[2.21, 0.08, 0.02], [-0.12, 1.51, 0.18], [-0.01, 0.06, 2.54]]}, {"site": "Si1", "mean": 3.13, "tensor": [[3.36, -0.29, 0.14], [-0.14, 3.15, -0.23], [0.18, -0.36, 2.88]]}, {"site": "Si2", "mean": 3.25, "tensor": [[2.98, -0.18, 0.03], [-0.13, 3.56, 0.21], [-0.16, 0.15, 3.21]]}, {"site": "Si3", "mean": 3.11, "tensor": [[3.34, 0.04, -0.43], [0.22, 3.04, -0.19], [-0.13, -0.22, 2.94]]}, {"site": "Si4", "mean": 3.09, "tensor": [[3.04, -0.25, 0.12], [-0.14, 2.8, -0.12], [-0.03, 0.29, 3.42]]}, {"site": "O1", "mean": -1.66, "tensor": [[-1.44, -0.04, -0.29], [-0.04, -1.61, 0.32], [-0.29, 0.33, -1.92]]}, {"site": "O2", "mean": -1.71, "tensor": [[-2.72, 0.03, 0.08], [-0.04, -1.09, 0.19], [0.04, 0.16, -1.34]]}, {"site": "O3", "mean": -1.75, "tensor": [[-1.82, 0.87, -0.3], [0.76, -2.25, 0.17], [-0.29, 0.24, -1.17]]}, {"site": "O4", "mean": -1.65, "tensor": [[-1.42, 0.26, 0.27], [0.32, -1.89, -0.53], [0.32, -0.44, -1.64]]}, {"site": "O5", "mean": -1.73, "tensor": [[-2.03, 0.72, 0.29], [0.52, -1.66, -0.27], [0.22, -0.35, -1.48]]}, {"site": "O6", "mean": -1.79, "tensor": [[-1.07, 0.06, 0.21], [0.05, -1.36, -0.26], [0.28, -0.34, -2.95]]}, {"site": "O7", "mean": -1.68, "tensor": [[-1.76, -0.56, -0.37], [-0.53, -1.73, -0.22], [-0.32, -0.3, -1.54]]}, {"site": "O8", "mean": -1.6, "tensor": [[-1.55, -0.02, 0.4], [-0.09, -1.11, 0.24], [0.31, 0.25, -2.15]]}, {"site": "O9", "mean": -1.57, "tensor": [[-1.54, 0.09, -0.38], [0.08, -1.31, 0.29], [-0.35, 0.2, -1.86]]}, {"site": "O10", "mean": -1.75, "tensor": [[-1.86, -0.85, 0.2], [-0.79, -2.21, 0.24], [0.21, 0.31, -1.19]]}], "infrared_active_frequencies_cm-1": [108, 113, 123, 133, 138, 151, 158, 166, 168, 192, 201, 217, 226, 243, 249, 256, 272, 284, 298, 326, 350, 359, 378, 403, 416, 424, 428, 453, 463, 477, 501, 531, 592, 635, 684, 738, 772, 785, 955, 989, 1005, 1022, 1031, 1046, 1064, 1070, 1094, 1129], "permittivity_that_each_adds": [0.41, 0.36, 0.11, 0.02, 0.05, 0.01, 0.05, 0.19, 0.07, 0.16, 0.19, 0.01, 0.07, 0.02, 0.15, 0.02, 0.02, 0.04, 0.13, 0.01, 0.01, 0.0, 0.07, 0.12, 0.0, 0.27, 0.02, 0.08, 0.02, 0.05, 0.02, 0.05, 0.09, 0.02, 0.05, 0.01, 0.01, 0.01, 0.13, 0.05, 0.05, 0.09, 0.06, 0.08, 0.03, 0.01, 0.01, 0.03], "other_optical_frequencies_cm-1": [61, 76, 96, 102, 119, 122, 135, 147, 157, 167, 168, 180, 188, 195, 218, 227, 237, 245, 261, 277, 280, 293, 329, 332, 350, 387, 399, 409, 428, 438, 443, 459, 496, 507, 522, 602, 660, 688, 715, 789, 799, 953, 988, 1001, 1010, 1030, 1039, 1066, 1089, 1120, 1129], "highest_polar_longitudinal_frequency_cm-1": 1186}, "structure": {"cell": {"a": 6.948, "b": 7.682, "c": 9.789, "alpha": 101.34, "beta": 102.72, "gamma": 115.47}, "sites": [["Na", "2i", 0.1602, 0.258, 0.478], ["Na", "2i", 0.2366, 0.7742, 0.9213], ["Co", "2i", 0.2554, 0.1919, 0.0788], ["Si", "2i", 0.1087, 0.8638, 0.2404], ["Si", "2i", 0.262, 0.5637, 0.305], ["Si", "2i", 0.3098, 0.1192, 0.7464], ["Si", "2i", 0.4066, 0.7864, 0.6391], ["O", "2i", 0.0675, 0.8937, 0.0823], ["O", "2i", 0.0741, 0.125, 0.6822], ["O", "2i", 0.0963, 0.6445, 0.2296], ["O", "2i", 0.1549, 0.3265, 0.2268], ["O", "2i", 0.2475, 0.895, 0.6378], ["O", "2i", 0.2854, 0.5996, 0.4808], ["O", "2i", 0.3503, 0.046, 0.3647], ["O", "2i", 0.3869, 0.1427, 0.9162], ["O", "2i", 0.4346, 0.7091, 0.7758], ["O", "2i", 0.4844, 0.2949, 0.6959]], "relaxed_in": "r²SCAN+U (U = 2.3 eV on Co)", "starting_structure": "a calculated one from the Materials Project"}, "ground_state": {"method": "r²SCAN+U", "program": "dft", "energy_above_hull_meV_per_atom": 0, "magnetic_order": "ferromagnetic", "kind_of_order_is_decided_in_this_method": false}, "notes_on_the_results": {"notes": ["Of the 3.51 that the ions add to the mean permittivity, 0.41 comes from the vibration at 108 cm⁻¹ (kinetic energy 68% Na and 26% O) and 0.36 from that at 113 cm⁻¹ (86% Na). The polar vibrations' mean frequency, weighted by what each adds and taken over inverse squares, is 181 cm⁻¹.", "The lowest optical vibration's kinetic energy is 63% O and 29% Si, and the highest one's 63% O and 37% Si.", "The structure's symmetry forbids piezoelectricity.", "For comparison, the crystal was relaxed again and calculated wholly in PBEsol, with a U of 3.32 eV on Co. Its volume there is 1.3% larger. Its gap on the k-mesh is then 3.13 eV. That gives a mean electronic permittivity of 2.65 and a static one of 6.50, with the lowest vibration at 55 cm⁻¹. That relaxation, and any run in PBEsol with phonons or Berry phases, count in this record's times, but not in its values.", "The remaining notes are on the crystal's structure and ground state.", "The magnetic order is undecided, since the lowest states are too close to rank with confidence."]}, "run_times": {"this_property": ["r²SCAN+U finite-difference Γ-point phonons with their ground state (34 atoms, 24 k-points, spin-polarised): 58 min on 16 vCPUs (Intel Xeon).", "r²SCAN+U single point with Berry-phase polarisation, 103 runs (34 atoms, 36 k-points, spin-polarised): 14 to 85 s each on 16 vCPUs, summing to 74 min.", "HSE06 single point (34 atoms, 8 k-points, spin-polarised): 11 min on 16 vCPUs (Intel Xeon).", "HSE06 DFPT permittivity and Born charges with their ground state (34 atoms, 8 k-points, further k-points of its own for the field's response, spin-polarised): 13 min on 32 vCPUs (Intel Xeon).", "PBEsol+U single point, 3 runs (34 atoms, spin-polarised): from 10 s (24 k-points) to 22 s (100 k-points) on 16 vCPUs (AMD EPYC), summing to 46 s.", "PBEsol+U search for the lowest filling of the orbitals (34 atoms, 8 k-points, spin-polarised, light settings): 3.2 min on 4 vCPUs (Intel Xeon).", "PBEsol+U relaxation (34 atoms, 24 k-points, spin-polarised, 6 steps): 20 s on 16 vCPUs (AMD EPYC).", "PBEsol+U single point with band energies, 2 runs (34 atoms, 100 k-points, spin-polarised): 47 s (bands at 46 k-points) and 53 s (bands at 105 k-points) on 16 vCPUs.", "PBEsol+U DFPT Γ-point phonons, permittivity and Born charges with their ground state (34 atoms, 24 k-points, spin-polarised): 57 min on 16 vCPUs (AMD EPYC).", "Together these used 61 vCPU-hours."]}}